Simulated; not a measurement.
{"formula": "Hf3Zr2Ni2", "space_group": "C2/m", "property": "plasma frequency and Fermi velocity", "method": {"name": "r²SCAN", "program": "The DFT code and BoltzTraP2 26.3.1", "known_error": "In our tests on 28 metals, its plasma frequencies missed the measured ones by 13% in the median and were mostly too high, most of all in the magnets Fe and FeSn, at 1.7 and 2.6 times the measured."}, "notes": ["BoltzTraP2 interpolated the bands from 1171 irreducible k-points. The sums over the Fermi surface are at 300 K, without spin–orbit coupling. The plasma frequency is Drude's, unscreened. All electrons are taken to have one mean free path λ, which isn't calculated. Correlations that make electrons heavier are left out."], "values": {"plasma_frequency_eV": 2.83, "rms_fermi_velocity_1e5_m_per_s": 2.8, "resistivity_times_mean_free_path_1e-16_ohm_m2": 18.2, "lowest_plasma_frequency_eV": 2.32, "highest_plasma_frequency_eV": 3.36, "resistivity_times_mean_free_path_along_best_axis_1e-16_ohm_m2": 13.0, "resistivity_times_mean_free_path_along_worst_axis_1e-16_ohm_m2": 25.8}, "structure": {"cell": {"a": 11.077, "b": 3.27, "c": 8.157, "beta": 114.65}, "sites": [["Hf", "2a", 0, 0, 0], ["Hf", "4i", 0.114, 0, 0.442], ["Zr", "4i", 0.3417, 0, 0.1856], ["Ni", "4i", 0.339, 0, 0.771]], "relaxed_in": "r²SCAN", "starting_structure": "a calculated one from the Alexandria database"}, "ground_state": {"method": "r²SCAN", "program": "dft", "energy_above_hull_meV_per_atom": 33, "magnetic_order": "none"}, "notes_on_the_results": {"notes": ["The plasma frequency is 3.36 eV along b, 2.70 at 10° from [101] and 2.32 at 9° from [10−1], with a root mean square of 2.83. On their own k-mesh, these sums have 0.75 states per eV and atom at the Fermi level.", "The resistivity times λ is 13.0 × 10⁻¹⁶ Ω m² along b, 20.1 at 10° from [101] and 25.8 at 9° from [10−1], with a harmonic mean of 18.2."]}, "run_times": {"this_property": ["r²SCAN single point with band energies, 5 runs (7 atoms, 400 k-points): from 12 s (bands at 168 k-points) to 27 s (bands at 1,171 k-points) on 16 vCPUs, summing to 94 s.", "BoltzTraP2, band interpolation and Boltzmann transport, 3 runs (7 atoms): from 2 s (7 bands, 168 irreducible k-points) to 6 s (8 bands, 1,171 irreducible k-points) on 4 vCPUs (AMD EPYC), summing to 11 s.", "Together these used 26 vCPU-minutes."]}}